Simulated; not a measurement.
{"formula": "Zr6MnIr5", "space_group": "Cmmm", "property": "Mössbauer parameters", "of": {"nucleus": "193Ir"}, "method": {"name": "r²SCAN", "program": "dft", "known_error": "These runs use the DFT code's usual PAW data, as the ground state did."}, "notes": ["The hyperfine field rests on the calculated magnetic order, leaves out its orbital and dipolar parts, which can be as large, and isn't given as a value. It has hardly been tested at this nucleus, and may be several times off.", "Spin–orbit coupling is left out, which can move the gradients at and beside Ir. In our tests it moved some heavy elements' by next to nothing, and Bi's in Bi₂Se₃ by over half.", "The gradients are those of the magnetic state, whose order, uneven filling of the orbitals or slight distortion can give a site a gradient or an asymmetry that the structure's symmetry forbids.", "The remaining notes are on the crystal's structure and ground state.", "r²SCAN can give a metal moments that are too large, or that the real one lacks, and can choose the wrong order."], "values": {"sites": {"Ir1": {"isomer_shift_mm_per_s": 1.68, "quadrupole_splitting_mm_per_s": -2.07, "Vzz_1e21_V_per_m2": -13.4, "asymmetry": 0.06, "Vzz_axis": "along c", "contact_hyperfine_field_T": null}, "Ir2": {"isomer_shift_mm_per_s": 1.84, "quadrupole_splitting_mm_per_s": 1.14, "Vzz_1e21_V_per_m2": 7.42, "asymmetry": 0.09, "Vzz_axis": "along c", "contact_hyperfine_field_T": null}, "Ir3": {"isomer_shift_mm_per_s": 1.55, "quadrupole_splitting_mm_per_s": null, "contact_hyperfine_field_T": null}}, "mean_isomer_shift_mm_per_s": 1.69}, "structure": {"cell": {"a": 4.618, "b": 13.862, "c": 6.681}, "sites": [["Zr", "4k", 0, 0, 0.2505], ["Zr", "8n", 0, 0.3332, 0.2495], ["Mn", "2b", 0.5, 0, 0], ["Ir", "2c", 0.5, 0, 0.5], ["Ir", "4i", 0, 0.1637, 0], ["Ir", "4j", 0, 0.1706, 0.5]], "relaxed_in": "r²SCAN", "starting_structure": "a calculated one from the Alexandria database"}, "ground_state": {"method": "r²SCAN", "program": "dft", "energy_above_hull_meV_per_atom": 117, "magnetic_order": "antiferromagnetic"}, "notes_on_the_results": {"notes": ["The parameters are for atoms at rest. Velocities are for the γ ray of 73 keV. The splitting has the sign of eQVzz, for the ground level's tabulated quadrupole moment Q of +751 mb (Stone, IAEA, INDC(NDS)-0833, 2021). A site's number counts its element's sites in the structure's order.", "At Ir1 the calculation gives a contact hyperfine field of size 51.9 T.", "At Ir2 the calculation gives a contact hyperfine field of size 51.1 T.", "At Ir3 the quadrupole splitting comes out as 0.14 mm/s in size. That isn't given as a value, since a coarser mesh of k-points changes it by 0.11 mm/s.", "At Ir3 the calculation gives a contact hyperfine field of size 0.5 T.", "By Löwdin's projections in the DFT code, Ir1's d orbitals hold 8.02 electrons, and dxy + dx²−y² − (dxz + dyz)/2 − dz² is +0.05, with z along the axis of Vzz; Ir2's d orbitals hold 8.00 electrons, and dxy + dx²−y² − (dxz + dyz)/2 − dz² is −0.08, with z along the axis of Vzz. These counts move charge from anions to cations, so they compare only between sites with like neighbours, and to about 0.03 electron. A positive imbalance makes Vzz more positive, but uneven p orbitals, which aren't counted, often outweigh it.", "The isomer shift is against Ir metal, from the density at the nucleus by a straight line that is fitted to the measured shifts of 7 sites. So few sites make the known error itself unsure, and five of them are complex ions, which we calculated in salts of our own choice."]}, "run_times": {"this_property": ["r²SCAN single point with electric field gradients (24 atoms, 420 k-points, spin-polarised): 1.9 min on 16 vCPUs (Intel Xeon).", "r²SCAN single point with electric field gradients on a coarser k-mesh as a check (24 atoms, 216 k-points, spin-polarised): 48 s on 16 vCPUs (Intel Xeon).", "r²SCAN single point (24 atoms, 216 k-points, spin-polarised): 98 s on 16 vCPUs (AMD EPYC).", "Together these used 69 vCPU-minutes."]}}